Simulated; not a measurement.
{"formula": "SrAu2Si2", "space_group": "I4/mmm", "property": "surface energy and work function", "of": {"face": "(1 0 1)", "termination": "half a plane of Sr, with Au at 1.01 Å beneath it as cut"}, "method": {"name": "r²SCAN on a slab", "program": "dft", "known_error": "In our r²SCAN tests, work functions were 0.2 eV too low on average and up to 0.7 (37 faces of 16 crystals), and five elements' mean surface energies within 21% of measurement; compounds' are untested."}, "notes": ["The surface stress is rough: in our test on one face of a metal, it went from 0.8 to 1.9 N/m with the mesh and the thickness.", "The cut leaves half of one plane on each side, and a face that ends in a whole plane can have very different values.", "The cut breaks 16.3 Sr–Au (3.36 Å), 16.3 Sr–Si (3.35 Å), 8.2 Au–Au (3.13 Å) and 8.2 Au–Si (2.59 Å) bonds per nm², for the two new faces together.", "The slab is bare and stoichiometric. A learned potential (PET-OMat) chose its cut and starting positions, from which r²SCAN relaxed it. A reconstruction may have been missed, and no other thickness was tried.", "The values leave out spin–orbit coupling."], "caution": "Some of these results are doubtful; see the notes after them.", "structure": {"cell": {"a": 4.429, "c": 10.126}, "sites": [["Sr", "2a", 0, 0, 0], ["Au", "4d", 0, 0.5, 0.25], ["Si", "4e", 0, 0, 0.3829]], "relaxed_in": "r²SCAN", "starting_structure": "a calculated one from the Materials Project", "slab": {"atoms": 40, "thickness_A": 16.2, "surface_cell": {"a": 4.43, "b": 11.05, "gamma": 90.0}}}, "values": {"surface_energy_J_per_m2": 0.87, "work_function_eV": 2.92, "tensile_surface_stress_averaged_over_directions_N_per_m": 1.6, "outer_atoms_move_out_from_slab_middle_A": {"Sr": -0.09}}, "ground_state": {"method": "r²SCAN", "program": "dft", "energy_above_hull_meV_per_atom": 7, "magnetic_order": "none"}, "notes_on_the_results": {"notes": ["Relaxing moves Au atoms by up to 1.1 Å, so the values are of a face that has rearranged, and may no longer end as it was cut.", "Another cut of this face gives 0.94 J/m², as the mean of its two sides.", "The remaining notes are on the crystal's structure and ground state.", "Learned potentials relaxed some other structures of this formula and put them higher, and DFT didn't calculate them, so one may still be lower."]}, "run_times": {"this_property": ["The learned potential PET-OMat, first guess at the structure, which DFT may not use (5 atoms): 9 s on 4 vCPUs (Intel Xeon).", "The learned potential PET-OMat, screening and relaxations of candidate slabs, 3 runs (at most 112 atoms): from 39 s (1 face) to 3.7 min (12 faces) on 16 vCPUs (AMD EPYC), summing to 5.1 min.", "r²SCAN relaxation in a fixed cell, 6 runs (cell with vacuum): from 16 s (15 atoms, 81 k-points, 4 steps) to 97 s (30 atoms, 45 k-points, 6 steps) on 16 vCPUs (AMD EPYC), summing to 5.8 min.", "r²SCAN single point, 9 runs: from 20 s (10 atoms, 1,183 k-points) to 92 s (30 atoms, 91 k-points, cell with vacuum) on 16 vCPUs (AMD EPYC), summing to 7.4 min.", "r²SCAN single point, 3 runs (5 atoms): from 17 s (13×13×13 k-mesh) to 78 s (2,275 k-points) on 4 vCPUs (AMD EPYC), summing to 2.5 min.", "Together these used 5.0 vCPU-hours.", "These runs were for 6 cuts of its faces together."]}}